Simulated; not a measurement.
{"formula": "Nb(AsF6)F4", "space_group": "P-1", "property": "dielectric response", "method": {"name": "r²SCAN perturbation theory for the field, and r²SCAN+rVV10 finite displacements for the vibrations, at 0 K", "program": "dft", "known_error": "In our tests against measurements, in r²SCAN, electronic permittivities under 5, in transition metals' compounds, were typically 10% off (4 crystals), and static ones under 20 were 4% off (85, mostly measured at room temperature)."}, "notes": ["The indices and the reflectance, at normal incidence, hold well below the gap and above the vibrations, and the polarisability is by Clausius and Mossotti's relation. A single permittivity is a mean over directions, and the single index and the reflectance follow from the mean electronic permittivity. The principal indices are listed lowest first, and the birefringence is their spread.", "Tensors have x along a and y in the plane of a and b, and a Born tensor is that of the atom at its site's listed position, with a row for each direction of the field. An element's sites are numbered in the structure's order.", "The listed frequencies are harmonic, at Γ and transverse, with each degenerate set given once. Stability away from Γ wasn't calculated.", "The remaining notes are on the crystal's structure and ground state.", "The gap of a halide in r²SCAN+rVV10 is typically 25 to 35% too narrow, by our tests."], "structure": {"cell": {"a": 5.574, "b": 6.812, "c": 9.284, "alpha": 87.6, "beta": 73.17, "gamma": 78.76}, "sites": [["Nb", "2i", 0.1662, 0.3666, 0.2299], ["As", "2i", 0.4613, 0.2559, 0.6932], ["F", "2i", 0.0032, 0.2207, 0.1438], ["F", "2i", 0.0928, 0.2772, 0.4245], ["F", "2i", 0.1572, 0.5947, 0.1172], ["F", "2i", 0.2152, 0.4603, 0.66], ["F", "2i", 0.254, 0.0969, 0.7242], ["F", "2i", 0.2892, 0.9127, 0.2762], ["F", "2i", 0.3395, 0.5517, 0.3424], ["F", "2i", 0.3591, 0.3395, 0.8769], ["F", "2i", 0.4381, 0.7848, 0.4959], ["F", "2i", 0.494, 0.2409, 0.1458]], "relaxed_in": "r²SCAN+rVV10", "starting_structure": "a guess, made by putting other elements into another crystal's structure, and relaxing or resizing it with learned potentials"}, "values": {"static_permittivity": 5.08, "electronic_permittivity": 2.1, "ionic_permittivity": 2.99, "refractive_index": 1.45, "principal_refractive_indices": [1.438, 1.442, 1.463], "birefringence": 0.025, "reflectance_below_the_gap": 0.033, "electronic_polarisability_Å3_per_formula_unit": 10.6, "static_permittivity_tensor": [[7.46, -0.18, 0], [-0.18, 4.42, 0.29], [0, 0.29, 3.37]], "electronic_permittivity_tensor": [[2.14, -0.01, 0.01], [-0.01, 2.07, -0.01], [0.01, -0.01, 2.08]], "born_charges_e": [{"site": "Nb", "mean": 4.6, "tensor": [[4.95, -0.03, 0.03], [-0.03, 4.34, 0.15], [-0.01, -0.13, 4.51]]}, {"site": "As", "mean": 4.02, "tensor": [[4.34, -0.07, 0.05], [-0.08, 4.21, -0.1], [0.1, 0.26, 3.52]]}, {"site": "F1", "mean": -0.82, "tensor": [[-1.11, -0.44, -0.37], [-0.4, -0.74, -0.26], [-0.33, -0.25, -0.62]]}, {"site": "F2", "mean": -0.86, "tensor": [[-0.5, 0.02, 0], [0.01, -0.61, 0.36], [0, 0.35, -1.47]]}, {"site": "F3", "mean": -0.79, "tensor": [[-0.52, 0.03, -0.02], [0.03, -1.03, 0.38], [-0.02, 0.53, -0.84]]}, {"site": "F4", "mean": -1.11, "tensor": [[-1.54, 0.87, 0.21], [0.72, -1.15, -0.13], [0.17, -0.16, -0.64]]}, {"site": "F5", "mean": -0.73, "tensor": [[-0.84, -0.16, 0.04], [-0.22, -0.84, 0.05], [0, -0.03, -0.52]]}, {"site": "F6", "mean": -0.8, "tensor": [[-0.82, 0.26, -0.07], [0.34, -1.08, 0.1], [-0.06, 0.05, -0.52]]}, {"site": "F7", "mean": -1.12, "tensor": [[-1.54, -0.87, -0.2], [-0.75, -1.17, -0.14], [-0.16, -0.16, -0.65]]}, {"site": "F8", "mean": -0.8, "tensor": [[-0.64, 0, -0.01], [0, -0.62, -0.14], [-0.02, -0.19, -1.15]]}, {"site": "F9", "mean": -0.75, "tensor": [[-0.62, -0.01, -0.02], [0, -0.61, -0.06], [-0.02, -0.08, -1.03]]}, {"site": "F10", "mean": -0.83, "tensor": [[-1.17, 0.41, 0.37], [0.37, -0.69, -0.21], [0.34, -0.21, -0.61]]}], "infrared_active_frequencies_cm-1": [59, 65, 101, 104, 118, 143, 152, 164, 172, 185, 208, 217, 221, 232, 245, 256, 293, 345, 358, 360, 367, 393, 408, 473, 532, 664, 704, 708, 724, 732, 739, 754, 766], "permittivity_that_each_adds": [0.08, 0.07, 0.05, 0.04, 0.16, 0.23, 0.87, 0.14, 0.1, 0.16, 0.03, 0.05, 0.15, 0.1, 0.02, 0.01, 0.01, 0.02, 0.02, 0.12, 0.09, 0.0, 0.05, 0.06, 0.05, 0.03, 0.04, 0.06, 0.05, 0.06, 0.03, 0.04, 0.01], "other_optical_frequencies_cm-1": [41, 45, 51, 60, 70, 89, 93, 129, 141, 159, 160, 173, 178, 206, 215, 226, 227, 240, 253, 291, 344, 353, 362, 375, 386, 427, 473, 524, 660, 698, 711, 723, 732, 738, 763, 789], "highest_polar_longitudinal_frequency_cm-1": 799}, "ground_state": {"method": "r²SCAN+rVV10", "program": "dft", "energy_above_hull_meV_per_atom": 0, "magnetic_order": "none"}, "notes_on_the_results": {"notes": ["Of the 2.99 that the ions add to the mean permittivity, 0.87 comes from the vibration at 152 cm⁻¹ (kinetic energy 73% F and 26% Nb). The lowest vibration that adds 0.1 or more is at 118 cm⁻¹ (92% F), and adds 0.16. The polar vibrations' mean frequency, weighted by what each adds and taken over inverse squares, is 164 cm⁻¹. That leaves out those under 65 cm⁻¹, which together add only 0.08.", "The lowest optical vibration's kinetic energy is 63% F, 20% Nb and 17% As, and the highest one's 71% F, 15% As and 14% Nb.", "The structure's symmetry forbids piezoelectricity."]}, "run_times": {"this_property": ["r²SCAN+rVV10 finite-difference Γ-point phonons with their ground state (24 atoms, 32 k-points): 4.2 min on 16 vCPUs (AMD EPYC).", "r²SCAN DFPT permittivity and Born charges with their ground state (24 atoms, 32 k-points, further k-points of its own for the field's response): 53 s on 16 vCPUs (Intel Xeon).", "Together these used 82 vCPU-minutes."]}}